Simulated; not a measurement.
{"formula": "Sb2SeSI2", "space_group": "Pm", "property": "Bader charges", "method": {"name": "r²SCAN+rVV10, with Bader's analysis of the density", "program": "our DFT code", "known_error": "In our tests on over 100 crystals, our DFT code's and VASP's mean charges of an element differed by 0.01 e in the median, and by about 0.3 e at most, in perchlorates, where our DFT code's match a calculation with all the electrons."}, "notes": ["A Bader charge is not an oxidation state: in a salt it's usually smaller, and in an alloy it also counts how the atoms share the space.", "Our own script averages the atoms' charges, and gives any maximum of the density on a bond between two like atoms of a non-metal or metalloid to those atoms.", "The values leave out spin–orbit coupling.", "The remaining notes are on the crystal's structure and ground state.", "The gap in r²SCAN+rVV10 is typically 20 to 30% too narrow, by our tests.", "With spin–orbit coupling a gap in r²SCAN+rVV10 is usually too narrow, so it needn't be nearer the real one than the gap without."], "caution": "The crystal's structure or ground state is in some doubt; see the notes after the results.", "structure": {"cell": {"a": 8.259, "b": 4.126, "c": 5.736, "beta": 91.91}, "sites": [["Sb", "1a", 0, 0, 0], ["Sb", "1b", 0.3947, 0.5, 0.1085], ["Se", "1a", 0.2256, 0, 0.3261], ["S", "1b", 0.1666, 0.5, 0.818], ["I", "1a", 0.5528, 0, 0.7721], ["I", "1b", 0.8363, 0.5, 0.326]], "relaxed_in": "r²SCAN+rVV10", "starting_structure": "a calculated one from the Open Quantum Materials Database"}, "values": {"mean_charges_e": {"Sb": 1.11, "Se": -0.58, "S": -0.8, "I": -0.42}, "mean_basin_volumes_Å3": {"Sb": 25.2, "Se": 29.1, "S": 26.5, "I": 44.7}}, "ground_state": {"method": "r²SCAN+rVV10", "program": "our DFT code", "energy_above_hull_meV_per_atom": 34, "magnetic_order": "none"}, "notes_on_the_results": {"notes": ["The remaining notes are on the crystal's structure and ground state.", "The crystal's relaxation moved far from the starting structure."]}, "run_times": {"this_property": ["Our DFT code, r²SCAN+rVV10 single point with Bader charges (6 atoms, 200 k-points): 49 s on 4 vCPUs (Intel Xeon)."]}}